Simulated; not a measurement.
{"formula": "BaLaCuCoO5", "space_group": "P4mm", "property": "magnetic ground state among collinear orders", "method": {"name": "r²SCAN+U (U = 3 eV on Cu and 2.3 eV on Co)", "program": "dft", "known_error": "On oxides and halides with a U in our tests, it told rightly whether a magnet has a net moment or is an antiferromagnet in 158 of 184, missed measured ordered moments by 0.3 μB on average, and gave an order to 10 of 11 that really have none. Its competing phases and elements may have used one too. Put on one zero, their energies agreed within 0.13 meV per atom in nine of ten, but about one magnetic run in fifty ended in another state."}, "notes": ["The moments are spins alone, and a site's is that within a sphere whose radius is about 0.4 of its atom's shortest bond.", "A label such as O1 counts that element's sites, in the structure's order.", "In our tests on ten oxides and oxychlorides of divalent Cu, the gap in r²SCAN with a U missed measured ones by 0.4 eV on average, and was from 1.0 too narrow to 0.4 too wide.", "Where Cu is beyond divalent, the gap and the moments can be false: r²SCAN with a U gave both to LaCuO₃, whose films are paramagnetic metals (Wang et al., arXiv:2504.07369, 2025)."], "caution": "Some of these results are doubtful; see the notes after them.", "structure": {"cell": {"a": 3.948, "c": 7.764}, "sites": [["Ba", "1a", 0, 0, 0], ["La", "1a", 0, 0, 0.4819], ["Cu", "1b", 0.5, 0.5, 0.2537], ["Co", "1b", 0.5, 0.5, 0.7391], ["O", "1b", 0.5, 0.5, 0.9668], ["O", "2c", 0.5, 0, 0.276], ["O", "2c", 0.5, 0, 0.677]], "relaxed_in": "r²SCAN+U (U = 3 eV on Cu and 2.3 eV on Co)", "starting_structure": "a calculated one from the Open Quantum Materials Database"}, "values": {"magnetic_order": "antiferromagnetic", "kind_of_order_is_decided_in_this_method": true, "net_moment_μB_per_formula_unit": 0.0, "site_moments_μB": {"Cu": [0.6, -0.6], "Co": [2.7, -2.7], "O1": [0.33, -0.33]}, "list_of_orders": [{"order": "the ground state's order (spins opposed in all of the Co–Cu pairs at 3.79 Å, all of the Cu–Cu pairs at 3.96 Å, all of the Co–Co pairs at 3.96 Å and none of the Co–Cu pairs at 3.97 Å)", "energy_meV_per_magnetic_atom": -175}, {"order": "spins opposed in none of the Co–Cu pairs at 3.79 Å, all of the Cu–Cu pairs at 3.96 Å, all of the Co–Co pairs at 3.96 Å and none of the Co–Cu pairs at 3.97 Å", "energy_meV_per_magnetic_atom": -175}, {"order": "spins opposed in none of the Co–Cu pairs at 3.79 Å, all of the Cu–Cu pairs at 3.96 Å, all of the Co–Co pairs at 3.96 Å and all of the Co–Cu pairs at 3.97 Å", "energy_meV_per_magnetic_atom": -166}, {"order": "parallel spins", "energy_meV_per_magnetic_atom": 0}, {"order": "Co opposed to Cu (spins opposed in all of the Co–Cu pairs at 3.79 Å, none of the Cu–Cu pairs at 3.96 Å, none of the Co–Co pairs at 3.96 Å and all of the Co–Cu pairs at 3.97 Å)", "energy_meV_per_magnetic_atom": 4.3}]}, "ground_state": {"method": "r²SCAN+U", "program": "dft", "energy_above_hull_meV_per_atom": 0}, "notes_on_the_results": {"notes": ["By their coarse meshes of k-points, the list's energies can be several meV off.", "Spins are opposed in all of the Co–Cu pairs at 3.77 Å and in all of the Co–Co pairs at 3.95 Å. The spins form (111) layers 1.4 Å apart, two up and two down. The pairs that O bridges at over 140° are Co–O–Co at 3.95 Å (153°), all opposed; Cu–O–Cu at 3.95 Å (170°), all opposed; and Co–O–Cu at 3.99 Å (180°), all parallel.", "This is the lowest state found from 15 collinear starts. The list's distances and energies, per Cu or Co atom, are from rougher runs with fewer k-points, on the structure relaxed from parallel spins. With the two compared states relaxed and with the full k-points, this state lies 181 meV per Cu or Co atom below parallel spins. The list leaves out further states, from −164 up. In the list, the states at 0 and +4.3 are metals.", "The electrons with a U may settle in several states, and this is the lowest that a search found in this cell."]}}